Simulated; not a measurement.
{"property": "migration barrier of a dopant or an impurity", "host": "YOF", "host_structure": "rhombohedral", "guest": "Ta", "defect": "interstitial Ta", "charge": 2, "unpaired_electrons": 1, "choice_of_charge": "A rough first look in r²SCAN tried the charges +5, +4, +3 and +2. This one was taken as the lowest of those over part of the gap. It needn't be the stable one at a given Fermi level.", "definition": "The highest point of the lowest path that was found on which the guest can travel without end in at least one direction, counted from the defect's lowest form (a form is a relaxed local minimum), at a fixed charge and spin. As for diffusion in equilibrium, the path needn't pass through that form, though a guest that starts there has to get out of it first. The guest may take a host atom's site while that atom stays beside it (within 3.3 Å for the lowest form, unless the path has a lower one, and about 4.7 Å on the way, or 0.3 Å more in the larger cell). It leaves out the energy to form the defect, and any trapping at others.", "method": "Plane-wave PAW DFT in our DFT code, on the host's r²SCAN lattice, with the supercell fixed and all atoms free. Forms were relaxed from many starts and joined by climbing-image elastic bands, in r²SCAN at 420 eV, in 96 sites with one mean-value k-point. The search then went on from its low forms and hops in 288 sites with the Γ point. In all it took 141 relaxations and 105 bands in r²SCAN. r²SCAN's barrier is from single points on the deciding structures, at 520 eV with one mean-value k-point. HSE06's adds to each of those the change from r²SCAN to HSE06 in the 96-site cell, where both relaxed the forms and the bands. HSE06 had no search of its own. The number of unpaired electrons was held, and a path on which it changes could be lower. A charged cell has a uniform background, and no correction, which would nearly cancel in a barrier. There is no zero-point, thermal, spin–orbit or added dispersion term.", "known_errors": "Against measured barriers of interstitials, r²SCAN missed 13 in covalent semiconductors, mostly silicon, by 0.11 eV on average (at worst 0.75 too low); 5 of H, Li and He in TiO₂, SnO₂ and In₂O₃ by 0.42 eV on average (at worst 1.15 too low); and 10 loosely measured ones, most in nitrides, by 0.43 eV on average (at worst 1.15 too low). HSE06 did about as well. None was of a halogen or in HfO₂, ZrO₂ or Al₂O₃, and a measured barrier can include trapping or be along a harder direction. The search can miss a lower form or path. A second one, with other random starts and twice the effort, moved 3 of 97 barriers by over 0.1 eV. VASP, on the same structures, came within 0.02 eV of 18 r²SCAN barriers of closed-shell defects in hosts with a gap, on average, and 0.11 at worst.", "doubts": ["Some of these results are doubtful; see the notes after them."], "migration_barrier_eV": {"r2SCAN": 4.11, "HSE06": 4.07}, "r2SCAN_barrier_is_for_travel": "within the (0 0 1) plane", "directions": {"about": "These are r²SCAN's as relaxed, and those by extent count from form A. Directions and planes are in the conventional cell, and stand for their equivalents, which together may span more dimensions than one path does. All but the lowest had a lighter search, and so are upper bounds.", "r2SCAN_barriers_by_extent_of_travel_eV": {"within the (0 0 1) plane": 4.11, "in all three dimensions": 4.68}}, "path": {"about": "Structures and energies here are r²SCAN's as relaxed, before the final single points, and energies count from form A. A letter stands for all of a form's copies by symmetry, and a hop may be taken either way. Up to five of the lowest forms are listed, with those on the path. Other atoms than those named may lie well off their sites.", "forms": {"A": {"r2SCAN_energy_eV": 0.0, "is": "Ta between the sites. Nearest to the guest are 6 O at 2.23 to 2.24 Å and 2 F at 2.32 Å."}, "B": {"r2SCAN_energy_eV": 0.6, "is": "Ta between the sites. Nearest to the guest are 2 O at 2.18 Å and 6 F at 2.20 to 2.21 Å."}, "C": {"r2SCAN_energy_eV": 1.51, "is": "Ta 0.9 Å from a site of Y, with a displaced Y atom 3.0 Å from it. Nearest to the guest are 3 O at 1.94 to 1.97 Å and 1 F at 2.19 Å."}, "D": {"r2SCAN_energy_eV": 1.87, "is": "Ta 0.6 Å from a site of Y, with a displaced Y atom 3.0 Å from it. Nearest to the guest are 4 O at 1.93 to 2.17 Å and 1 F at 2.16 Å."}, "E": {"r2SCAN_energy_eV": 3.03, "is": "Ta on a site of Y, with a displaced Y atom 2.7 Å from it. Nearest to the guest are 4 O at 2.02 to 2.21 Å and 3 F at 2.18 to 2.34 Å."}, "F": {"r2SCAN_energy_eV": 4.0, "is": "Ta between the sites. Nearest to the guest are 4 O at 1.93 to 2.11 Å."}}, "hops": [{"hop": 1, "between": ["A", "C"], "largest_moves": "Y by 1.9 Å and Ta by 1.7 Å", "r2SCAN_energies_along_it_eV": [0.0, 0.78, 2.67, 2.34, 2.1, 1.73, 1.51]}, {"hop": 2, "between": ["C", "F"], "largest_moves": "Y by 1.5 Å and Ta by 1.3 Å", "r2SCAN_energies_along_it_eV": [1.51, 1.8, 2.33, 2.8, 3.55, 4.11, 4.0], "is_the_highest": true}], "a_sequence_of_hops_that_repeats": [1, 2, 2, 1], "at_the_highest_saddle": "Nearest to the guest are 3 O at 1.89 to 2.01 Å."}, "r2SCAN_as_relaxed_by_sites_in_the_supercell_eV": {"96": 3.87, "288": 4.11, "96, for the larger cell's form and saddle": 3.87}, "structures": {"about": "The cells are the host's r²SCAN ones. The atoms are those within 4.5 Å of the guest, in Å from it, as r²SCAN relaxed them. The saddle needn't lie beside the lowest form.", "space_group": "R-3m (166)", "conventional_cell_ang": [[3.796, 0.0, 0.0], [-1.898, 3.288, 0.0], [0.0, 0.0, 18.905]], "supercell_ang": [[15.185, 0.0, 0.0], [7.593, 13.151, 0.0], [0.0, 0.0, 18.905]], "lowest_form": ["Ta 0.00 0.00 0.00", "O 1.79 1.04 -0.83", "O -1.79 -1.04 0.83", "O 1.80 -1.05 0.81", "O -0.01 2.09 0.81", "O -1.80 1.06 -0.81", "O 0.01 -2.09 -0.81", "F 0.00 0.00 -2.32", "F 0.00 0.00 2.32", "Y 2.03 1.17 1.54", "Y -2.03 -1.17 -1.54", "Y 2.06 -1.20 -1.56", "Y -2.06 1.20 1.56", "Y -0.01 2.39 -1.56", "Y 0.00 -2.39 1.56", "F 1.88 -1.09 -3.85", "F 0.00 2.17 -3.85", "F 0.00 -2.17 3.85", "F -1.88 1.09 3.85", "F -1.88 -1.08 -3.85", "F 1.88 1.08 3.85"], "highest_saddle": ["Ta 0.00 0.00 0.00", "O 1.16 0.44 1.42", "O -0.49 -0.80 -1.69", "O -1.97 0.08 0.41", "O 2.36 -0.64 -0.75", "Y -0.84 -1.33 2.04", "Y 1.40 0.54 -2.26", "F -1.07 1.13 2.53", "O 1.41 2.53 -1.13", "Y -2.59 0.31 -1.81", "O -0.75 -3.06 0.76", "Y 1.40 2.67 1.25", "F -0.60 1.55 -2.86", "F 1.23 -2.04 2.45", "Y 3.12 -0.76 1.33", "Y -0.70 -3.05 -1.64", "O -2.52 2.44 -1.06", "O -0.56 3.57 0.68", "Y -2.45 2.49 1.21", "F 1.53 -1.80 -2.92", "Y -0.59 3.59 -1.62", "F -2.63 -1.90 -2.68", "F -2.86 -1.96 2.41", "F -0.62 -0.83 4.11", "F 3.30 1.50 2.28", "O 1.19 -4.04 -1.04", "O 3.14 -2.94 0.67", "Y 1.26 -4.12 1.24"]}, "notes_on_the_results": {"doubts": ["In r²SCAN the search met a form with two or more host atoms on other elements' sites, 2.2 eV under the path's top. It doesn't follow such forms, and a path through them could be lower."]}, "warnings_in_any_run_including_those_set_aside": {"cutoff_below_recommended": "The cutoff of 420 eV is below the recommended 500 eV.", "changed_orbitals": "An atom's p, d or f electrons moved to other orbitals or atoms between two SCF runs.", "changed_spin": "The magnetic moment of an atom or the cell changed by 0.3 Bohr magnetons between two SCF runs.", "neb_electronic_states": "The barrier may be based on energies from two different electronic states.", "lost_moment": "At the first end point and the last end point: An atom or the cell lost its initial magnetic moment.", "barrier_in_doubt": "The path is highest at an end point, so it has no barrier, to the accuracy of force_tolerance.", "neb_end_point": "The last end point is at least 0.235 eV higher than another geometry on the same side of the energy maximum, so the barrier from this end point is underestimated."}, "run_times": ["a first look at one charge, with several r²SCAN relaxations side by side, in our DFT code (97 atoms): 1,013 s on 16 vCPUs (AMD EPYC).", "a stretch of the search, which is many r²SCAN relaxations and elastic bands, in our DFT code, 7 runs (97 atoms): 6,373 to 7,504 s each on 16 vCPUs (AMD EPYC).", "r²SCAN single point, in our DFT code, 2 runs (97 atoms): 22 to 27 s each on 16 vCPUs (AMD EPYC).", "a stretch of the search, which is many r²SCAN relaxations and elastic bands, in our DFT code, 4 runs (289 atoms): 3,350 to 8,469 s each on 32 vCPUs (AMD EPYC).", "r²SCAN single point, at the higher cutoff and on the finer mesh, in our DFT code, 3 runs (289 atoms): 220 to 313 s each on 16 vCPUs (AMD EPYC).", "relaxations in r²SCAN and then in HSE06, in our DFT code (97 atoms): 333 s on 16 vCPUs (AMD EPYC).", "elastic bands in r²SCAN and then in HSE06, with their ends' relaxations, in our DFT code, 2 runs (97 atoms): 1,481 to 2,657 s each on 16 vCPUs (AMD EPYC).", "HSE06 single point, in our DFT code (97 atoms): 149 s on 16 vCPUs (AMD EPYC)."]}